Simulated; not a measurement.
{"formula": "Gd3ScO6", "space_group": "R-3", "property": "lattice thermal conductivity", "of": {"temperature_K": 300}, "method": {"name": "the phonons' Boltzmann equation with three-phonon, four-phonon and isotope scattering but none by spins, and wave-like tunnelling between branches, on forces from r²SCAN", "program": "The DFT code, phono3py 4.13 and FourPhonon 1.3, with our own scripts for the force constants", "known_error": "In our test of r²SCAN near 300 K on 44 crystals that are bonded in three dimensions, it lay typically 13% above single crystals' measured values and 50% above polycrystals', and one in ten was off by a factor of 2. None of those was a metal or a magnet, or held hydrogen."}, "notes": ["Gd and Sc are ordered here on sites with like surroundings, over which a real sample may mix them at random. The conductivity is the ordered model's. Scattering by disorder is left out, so the disordered alloy's may be several times lower, above all where it mixes unlike masses.", "The conductivity is a mean over directions, for the perfect lattice as it is at 0 K, whether or not that survives to this temperature.", "The force constants were fitted to the forces in 70 randomly displaced supercells, with Born charges found by perturbation theory with PBEsol, on the crystal as relaxed in that.", "The forces are those of the antiferromagnetic state that was calculated, at 0 K. Heat that the spins carry is left out, and so is their scattering of phonons. That scattering would lower the lattice's part, above all where the spins are disordered. In our test at 300 K, MnF₂, MnO and MnTe, and NiO and Fe₂O₃ with a U, came out at 0.7 to 1.4 times their measured conductivities, but Cr₂O₃ at 3.4 times.", "The strongest bonds set the cubic forces' share, which says little of a loosely held atom.", "The carriers' medians are weighted by the heat that each mode carries, and that of the free path needn't be the product of the other two. These medians follow whichever modes still carry the heat, so more scattering can raise them.", "Branches are counted from the lowest at each wavevector.", "The phonons' mesh has 375 wavevectors, and a listed mode's share of the heat is that of all its equivalent wavevectors together. The modes nearest Γ also stand for the longer waves that the mesh misses, so their shares, and those of the lowest frequencies, depend on the mesh.", "Tunnelling between branches is in the conductivity, and is left out of the shares of the heat and of the medians. Tunnelling isn't calculated again for any figure in grains, with one isotope or without four-phonon scattering.", "The grains' walls are taken to scatter every phonon.", "The heat capacity and the diffusivity too are the vibrations' alone.", "Wavevectors q are in the reciprocal axes of the conventional cell.", "The remaining notes are on the crystal's structure and ground state.", "The gap in r²SCAN is typically 20 to 30% too narrow, by our tests.", "r²SCAN can choose the wrong magnetic order, or give one to a crystal that really has none."], "values": {"conductivity_W_per_m_K": 10, "conductivity_by_axis_W_per_m_K": {"a": 10, "b": 10, "c": 9.1}, "isotopically_pure_conductivity_W_per_m_K": 10, "conductivity_in_100_nm_grains_W_per_m_K": 4.8, "lattice_thermal_diffusivity_mm2_per_s": 4.3, "isochoric_heat_capacity_MJ_per_m3_K": 2.31, "heat_carriers": {"median_free_path_nm": 130, "median_speed_km_per_s": 2.9, "median_lifetime_ps": 39, "percent_of_heat_capacity_that_carries_half_the_heat": 0.51}, "frequency_below_which_heat_is_carried_cm-1": {"50%": 52, "90%": 107}, "percent_of_heat_by_frequency_cm-1": {"0 to 20": 5, "20 to 40": 26, "40 to 60": 35, "60 to 80": 14, "80 to 100": 8, "100 to 120": 3, "120 to 140": 3, "140 to 160": 2, "over 160": 4}, "percent_of_heat_by_branch": {"1": 27, "2": 31, "3": 24, "4": 3, "5": 3, "6": 1, "7 to 60": 10}, "modes_that_carry_the_most_heat": [{"branch": 3, "at": "q = (1/5, 0, 0)", "equivalent_wavevectors": 6, "frequency_cm-1": 48, "speed_km_per_s": 5.8, "lifetime_ps": 50, "percent_of_heat": 7.7}, {"branch": 2, "at": "q = (1/5, 0, 0)", "equivalent_wavevectors": 6, "frequency_cm-1": 27, "speed_km_per_s": 3.3, "lifetime_ps": 110, "percent_of_heat": 5.7}, {"branch": 3, "at": "q = (0, 1/5, 1/5)", "equivalent_wavevectors": 6, "frequency_cm-1": 58, "speed_km_per_s": 5.5, "lifetime_ps": 42, "percent_of_heat": 4.8}, {"branch": 1, "at": "q = (1/5, 0, 0)", "equivalent_wavevectors": 6, "frequency_cm-1": 22, "speed_km_per_s": 2.7, "lifetime_ps": 130, "percent_of_heat": 4.4}, {"branch": 3, "at": "q = (1/5, 0, 1/5)", "equivalent_wavevectors": 6, "frequency_cm-1": 57, "speed_km_per_s": 5.5, "lifetime_ps": 32, "percent_of_heat": 3.5}, {"branch": 2, "at": "q = (1/5, 0, 1/5)", "equivalent_wavevectors": 6, "frequency_cm-1": 33, "speed_km_per_s": 3.2, "lifetime_ps": 85, "percent_of_heat": 3.2}, {"branch": 2, "at": "q = (0, 0, 1/5)", "equivalent_wavevectors": 2, "frequency_cm-1": 17, "speed_km_per_s": 2.9, "lifetime_ps": 280, "percent_of_heat": 2.6}, {"branch": 1, "at": "q = (0, 0, 1/5)", "equivalent_wavevectors": 2, "frequency_cm-1": 17, "speed_km_per_s": 2.9, "lifetime_ps": 280, "percent_of_heat": 2.6}], "heat_capacity_weighted_anharmonic_linewidth_percent_of_frequency": 1.7, "cubic_forces_at_classical_thermal_displacements_percent_of_harmonic": 14, "four_phonon_percent_of_heat_carrying_phonons_scattering": 2, "tunnelling_percent_of_conductivity": 4}, "structure": {"cell": {"a": 9.583, "c": 11.069}, "sites": [["Gd", "18f", 0.0408, 0.2669, 0.2057], ["Sc", "3a", 0, 0, 0], ["Sc", "3b", 0, 0, 0.5], ["O", "18f", 0.0277, 0.1845, 0.8814], ["O", "18f", 0.0281, 0.2074, 0.404]], "relaxed_in": "r²SCAN", "starting_structure": "a guess, made by putting other elements into another crystal's structure, and relaxing or resizing it with learned potentials"}, "ground_state": {"method": "r²SCAN", "program": "dft", "energy_above_hull_meV_per_atom": 0, "magnetic_order": "antiferromagnetic"}, "notes_on_the_results": {"notes": ["The conductivity would be 2% higher without four-phonon scattering, and unchanged in the relaxation-time approximation.", "Our own correction for the longest sound waves, which phono3py's mesh samples poorly, gives 17% of the conductivity.", "A separate calculation of its harmonic spectrum, by frozen waves, found no imaginary mode at its own wavevectors."]}, "run_times": {"this_property": ["Drawing of randomly displaced supercells: 2 s on 4 vCPUs (Intel Xeon).", "r²SCAN single point, 74 runs (spin-polarised): from 15 s (60 atoms, 4 k-points) to 97 s (100 atoms, 2×2×2 k-mesh) on 16 vCPUs (AMD EPYC), summing to 46 min.", "PBEsol single point (20 atoms, 32 k-points, spin-polarised): 11 s on 4 vCPUs (AMD EPYC).", "PBEsol single point (20 atoms, 128 k-points, spin-polarised): 18 s on 16 vCPUs (AMD EPYC).", "PBEsol relaxation (20 atoms, 32 k-points, spin-polarised, 6 steps): 10 s on 16 vCPUs (AMD EPYC).", "PBEsol single point with band energies, 3 runs (20 atoms, 128 k-points, spin-polarised): from 17 s (bands at 7 k-points) to 38 s (bands at 55 k-points) on 16 vCPUs (AMD EPYC), summing to 75 s.", "PBEsol DFPT permittivity and Born charges with their ground state (20 atoms, 54 k-points, spin-polarised): 3.0 min on 16 vCPUs (AMD EPYC).", "phono3py and FourPhonon, phonon Boltzmann transport with three-phonon scattering and randomly sampled four-phonon processes, after a fit of force constants to given forces (20 atoms, 375 three-phonon q-points): 3.5 min on 16 vCPUs (AMD EPYC).", "Together these used 15 vCPU-hours."]}}